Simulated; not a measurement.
{"formula": "Pt2VGa", "space_group": "P4/mmm", "property": "Bader charges", "method": {"name": "r²SCAN, with Bader's analysis of the density", "program": "our DFT code", "known_error": "In our tests on over 100 crystals, our DFT code's and VASP's mean charges of an element differed by 0.01 e in the median, and by about 0.3 e at most, in perchlorates, where our DFT code's match a calculation with all the electrons."}, "notes": ["A Bader charge is not an oxidation state: in a salt it's usually smaller, and in an alloy it also counts how the atoms share the space.", "Our own script averages the atoms' charges, and gives any maximum of the density on a bond between two like atoms of a non-metal or metalloid to those atoms.", "Electrons between the atoms, as in an electride, count as an atom's unless the density has a maximum there.", "The values leave out spin–orbit coupling.", "The remaining notes are on the crystal's structure and ground state.", "r²SCAN can give a metal moments that are too large, or that the real one lacks, and can choose the wrong order."], "values": {"mean_charges_e": {"Pt": -0.96, "V": 1.14, "Ga": 0.78}, "mean_basin_volumes_Å3": {"Pt": 18.8, "V": 10.3, "Ga": 10.6}}, "structure": {"cell": {"a": 2.801, "c": 7.451}, "sites": [["Pt", "2g", 0, 0, 0.2585], ["V", "1c", 0.5, 0.5, 0], ["Ga", "1d", 0.5, 0.5, 0.5]], "relaxed_in": "r²SCAN", "starting_structure": "a calculated one from the Alexandria database"}, "ground_state": {"method": "r²SCAN", "program": "our DFT code", "energy_above_hull_meV_per_atom": 70, "magnetic_order": "antiferromagnetic"}, "run_times": {"this_property": ["Our DFT code, r²SCAN single point with Bader charges (8 atoms, 2,304 k-points, spin-polarised): 36 s on 16 vCPUs (Intel Xeon)."]}}